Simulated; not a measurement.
{"material": "amorphous In₇₇Zn₁₃Ge₁₀ oxide", "nominal_atomic_percent": {"Ge": 4.02, "In": 30.99, "O": 59.76, "Zn": 5.23}, "how_its_cells_were_made": "The learned potential PET-MAD-S 1.6 cooled 6 melts of about 99 atoms (starting temperature 3100 to 3500 K) at 67 to 230 K/ps, with its pressure corrected to DFT's, to 45% of their starting temperature, and then to 300 K in a few ps. VASP, in r²SCAN+rVV10 without spin, then relaxed each glass's atoms and volume at 0 K. Springs kept the hot anions from pairing. So fast a quench leaves more disorder than a real glass has, and the composition may really crystallise or unmix.", "cell": "Number 6 of 6. One cell's values scatter about the glass's.", "atoms_in_the_cell": {"Ge": 4, "In": 32, "O": 62, "Zn": 6}, "structure": {"method": "A learned potential's quench, last relaxed in r²SCAN+rVV10 by our DFT code.", "cubic_cell_side_angstrom": 11.101, "positions_angstrom": {"Ge": [[3.64, 2.68, 10.73], [3.3, 0.8, 4.29], [2.06, 6.97, 7.11], [5.92, 8.82, 3.74]], "In": [[7.99, 9.6, 1.08], [6.72, 1.43, 9.86], [5.05, 0.43, 1.4], [8.58, 9.69, 5.82], [9.79, 1.15, 0.92], [10.54, 4.6, 6.58], [9.22, 3.18, 9.3], [5.64, 8.92, 9.96], [5.56, 7.39, 6.72], [7.45, 1.85, 6.73], [10.03, 0.06, 8.88], [7.26, 4.92, 7.16], [0.41, 6.8, 1.92], [5.72, 5.21, 9.73], [10.58, 9.73, 3.23], [4.65, 10.82, 7.09], [5.75, 4.43, 4.26], [5.57, 6.41, 1.42], [8.29, 6.43, 3.85], [11.0, 9.26, 0.01], [2.1, 3.99, 4.81], [1.15, 10.21, 6.77], [2.97, 7.15, 3.98], [8.71, 7.75, 8.84], [10.22, 4.11, 3.29], [1.47, 2.2, 8.09], [1.86, 1.21, 1.79], [0.17, 5.82, 9.46], [2.85, 7.32, 10.83], [2.97, 4.72, 1.72], [6.89, 3.39, 1.49], [4.47, 3.19, 7.34]], "O": [[9.82, 8.55, 1.71], [4.94, 6.97, 10.57], [7.47, 8.18, 10.7], [0.83, 8.19, 6.68], [6.3, 10.74, 10.97], [7.06, 5.29, 0.41], [5.55, 9.18, 7.9], [1.0, 7.88, 3.71], [9.32, 10.54, 10.77], [2.75, 11.09, 7.84], [2.03, 6.7, 8.83], [6.98, 6.75, 8.23], [10.82, 1.87, 10.15], [4.72, 0.6, 5.24], [9.81, 6.16, 7.87], [5.13, 4.47, 2.26], [5.66, 1.37, 7.94], [8.79, 3.5, 7.01], [1.3, 5.02, 3.05], [9.9, 4.61, 10.61], [9.95, 5.6, 4.86], [4.24, 8.73, 3.94], [6.59, 8.89, 5.36], [1.82, 0.18, 5.0], [4.99, 5.18, 7.72], [7.86, 0.48, 5.34], [1.44, 8.27, 0.87], [2.75, 2.35, 3.55], [2.68, 2.8, 6.43], [3.63, 9.21, 10.32], [1.37, 5.65, 6.16], [3.21, 0.85, 0.04], [6.37, 10.06, 2.58], [6.15, 1.78, 2.64], [9.07, 9.51, 7.81], [4.02, 4.47, 10.83], [7.8, 4.26, 3.33], [8.87, 11.08, 2.48], [9.65, 5.86, 2.16], [9.26, 8.22, 4.5], [6.11, 3.3, 5.96], [3.44, 0.04, 2.68], [1.31, 5.59, 0.27], [10.52, 10.5, 5.16], [10.85, 2.66, 1.94], [0.38, 10.93, 1.62], [0.07, 0.92, 7.26], [6.68, 7.43, 2.85], [0.05, 3.12, 5.0], [8.38, 1.28, 8.55], [0.26, 3.88, 8.37], [3.53, 6.75, 1.88], [2.21, 3.01, 0.75], [10.11, 7.37, 10.37], [8.14, 2.28, 0.17], [5.33, 2.28, 0.1], [3.78, 5.25, 4.52], [7.03, 3.69, 9.01], [3.26, 2.61, 9.03], [0.7, 10.06, 9.31], [6.72, 6.04, 5.4], [3.49, 7.56, 6.3]], "Zn": [[7.36, 0.67, 3.52], [0.32, 3.63, 0.28], [10.92, 7.31, 5.19], [0.03, 1.25, 5.23], [8.86, 6.1, 0.36], [2.54, 10.64, 9.78]]}}, "density": {"method": "The volume that VASP's r²SCAN+rVV10 gave after the learned potential's quench.", "known_error": "It was 4% from the measured density (root mean square) in 45 oxide glasses and dense films.", "g_per_cm3": 6.49}, "thermal_conductivity": {"method": "Calculated by the harmonic theory of Allen and Feldman, in r²SCAN+rVV10 without spin, by our plane-wave PAW DFT code. That relaxed the cell's atoms again at its volume, to 0.003 eV/Å, and found its force constants by perturbation theory, at 500 eV and Γ. They were interpolated to 4×4×4 wavevectors, with the long-ranged forces of the Born charges. A mode's diffusivity sums its couplings to the others by the heat flux, and we gave that sum's delta function a Gaussian's standard deviation of 0.96 meV, which is four spacings of the lower half of the modes. The modes have Bose–Einstein statistics, and the structure is frozen at every temperature. Anharmonicity, the long free paths of sound waves, any electrons' heat and a film's interfaces are left out.", "known_error": "It usually reads low, and it failed its check on films. For about 55 bulk oxide glasses at room temperature, it gave a median 0.8 of the measured value, and 0.65 to 1.1 for eight in ten. About a quarter of those were measured as diffusivities, which we multiplied by our own heat capacities. For 19 oxide and nitride films the median was 0.8 too, but that range was 0.5 to 1.6, and it predicted the changes between one laboratory's films no better than assuming none. In–Zn and In–Ga–Zn oxides read 0.45 to 0.75, and no oxide of Hf or Zr could be checked. Other temperatures are nearly unchecked, and the cold values can be much lower still, as Si₃N₄'s was at 100 K.", "at_300_k_w_per_m_k": 0.736, "along_x_y_and_z_at_300_k_w_per_m_k": [0.746, 0.721, 0.741], "by_temperature_w_per_m_k": {"100 K": 0.424, "150 K": 0.551, "200 K": 0.638, "250 K": 0.696, "300 K": 0.736, "400 K": 0.783, "500 K": 0.809, "600 K": 0.824}}, "dielectric_response": {"method": "Perturbation theory in r²SCAN+rVV10 by our DFT code, on a shifted 2×2×2 mesh, with the ions' part from the harmonic modes at Γ. One soft mode can dominate that part in a cell.", "known_error": "These weren't themselves checked against measurements. In 356 oxide cells both constants were a median 2% above those of a method in VASP, whose static constant erred by about 25% against measured oxides. That one was 1.6 to 1.8 times too high for five of nine films with much La or Zr, and only 0.4 to 0.6 of the four highest measured constants, those of Nb₂O₅, SrTa₂O₆, LaLuO₃ and a bismuth borate.", "electronic_dielectric_constant": 4.33, "static_dielectric_constant": 15.1, "mean_born_charges_e": {"Ge": 3.4, "In": 3.26, "O": -2.11, "Zn": 2.15}}, "notes_on_the_results": {"remarks": ["1 of the 6 melts showed Bragg peaks at first, and ended amorphous only when cooled again, faster."]}, "run_times": ["r²SCAN+rVV10 relaxation, perturbation theory with a field and Allen–Feldman sums in our DFT code (104 atoms): 741 s on 16 vCPUs (AMD EPYC)."]}